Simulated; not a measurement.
{"formula": "CoO(SO4)", "space_group": "C2/c", "property": "lattice thermal conductivity", "of": {"temperature_K": 300}, "method": {"name": "harmonic phonons by finite displacements in r²SCAN+U", "program": "Our DFT code for the forces and phonopy 4.13 for the interpolation, with our own scripts for the force constants and sums", "known_error": "In our tests of r²SCAN, 11 of 136 crystals with a measured structure had an imaginary mode, and in 7 crystals whose lowest mode was at 20i to 73i cm⁻¹, VASP's lay within 9 cm⁻¹ of it."}, "notes": ["The electrons are smeared by 0.15 eV, which weakens any anomaly that comes from the Fermi surface.", "r²SCAN can invent an imaginary mode in a magnetic metal: in our test it gave a stable ferromagnet (hcp Co) a large one, in two programs.", "The k-points can move a metal's low modes far: in our tests a denser mesh raised one by half in one metal, and made a large imaginary one real in another.", "The remaining notes are on the crystal's structure and ground state.", "In our tests on oxides, the gap in r²SCAN with a U missed measured ones by 0.5 eV on average, and was about as often too wide as too narrow.", "r²SCAN+U can choose the wrong magnetic order, or give one to a crystal that really has none."], "caution": "Some of these results are doubtful; see the notes after them.", "values": {"conductivity_W_per_m_K": null}, "structure": {"cell": {"a": 6.743, "b": 7.872, "c": 6.551, "beta": 113.26}, "sites": [["Co", "4a", 0, 0, 0], ["S", "4e", 0, 0.3285, 0.25], ["O", "4e", 0, 0.921, 0.25], ["O", "8f", 0.1042, 0.2172, 0.1339], ["O", "8f", 0.1704, 0.432, 0.4088]], "relaxed_in": "r²SCAN+U (U = 2.3 eV on Co)", "starting_structure": "a calculated one from the Alexandria database"}, "ground_state": {"method": "r²SCAN+U", "program": "our DFT code", "energy_above_hull_meV_per_atom": 207, "magnetic_order": "antiferromagnetic"}, "notes_on_the_results": {"notes": ["No conductivity was calculated, since the Boltzmann equation needs every phonon to be real.", "The imaginary modes weren't calculated again with more k-points, although too few can make one where the bands are steep.", "There are imaginary modes at 3 of the 6 wavevectors that were calculated. The lowest calculated mode is 422i cm⁻¹ at Γ. It has 99% of its kinetic energy on O, and moves the atoms mostly along c. O moves furthest. So the crystal, as calculated, would distort at 0 K. But the noise in the force constants is put at 0.27 eV/Å², far above the usual. With a Hubbard U that can mean that the slightest shifts rearrange the electrons, so that the forces aren't proportional to them. The size of that frequency then means little.", "With a Hubbard U, so large an imaginary mode, beside unusually noisy force constants, may mean that the electrons' calculated state is itself unstable, or nearly so, to an order of charges or orbitals that its cell or symmetry leaves out. It then doesn't show that the real crystal distorts. So none of its frequencies counts as a value.", "The remaining notes are on the crystal's structure and ground state.", "Against the structure on which the magnetic orders were first compared, the lowest one's relaxation strains the crystal by up to 1.1%."]}, "run_times": {"this_property": ["Our DFT code, r²SCAN+U single point, 107 runs (spin-polarised): from 16 s (28 atoms, 128 k-points) to 4.3 min (56 atoms, 64 k-points) on 16 vCPUs, summing to 2.8 h.", "phonopy, phonon spectrum and thermal properties from given force constants (14 atoms): 2 s on 4 vCPUs (Intel Xeon).", "phonopy, phonon density of states from given force constants (14 atoms): 1 s on 4 vCPUs (Intel Xeon).", "Together these used 45 vCPU-hours."]}}